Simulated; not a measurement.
{"subject": "Diffusion of one Nb adatom at a close-packed step of Rh(100)", "series": ["Adatoms at a close-packed step of Rh(100), in which the adatom changes", "Nb adatoms at a close-packed step of metals' fcc (100) faces, in which the substrate's metal changes"], "substrate": "The cell has Rh₈₀ and one adatom, in 10.69 × 12.25 Å at 84°, and is 23.4 Å high. It was cut from the fcc crystal (a = 3.780 Å in PBEsol), with close-packed rows along x, and its lowest 40 atoms are held. The slab is the vicinal (9 1 1) face, whose straight steps have no kinks and lie only four or five rows apart. The clean slab was relaxed in each semilocal method, also from one random shake, which found nothing lower by over 0.02 eV. No other reconstruction was tried, whatever the real face does.", "method": {"PBEsol": "Plane-wave PAW in the DFT code, with a cutoff of 420 eV (the middle of a smooth one), 3 × 3 k-points centred on Γ, Gaussian smearing of 0.15 eV extrapolated to zero, and a dipole correction. Sites and saddles were run without spin, unless a test of each found a lower magnetic state. Each site and saddle is converged to 0.03 eV/Å on DFT's own forces, and each saddle's DFT curvature along its path is negative or nearly zero, unless a doubt says otherwise. Forces had an SCF tolerance of 1e-6 eV an atom, which is looser than the default. Each energy had the default, and the program's search for lower electronic states. In a magnetic slab that search keeps the order of the slab's moments.", "r²SCAN+rVV10": "Converged in the same way at its own lattice constant (+0.2%), with a cutoff of 450 eV. Its points began at PBEsol's, and it had no search of its own for other sites or paths.", "RPBE": "Converged in the same way at its own lattice constant (+1.9%), with a cutoff of 420 eV. Its points began at PBEsol's, and it had no search of its own for other sites or paths.", "search": "The learned potential PET-MAD-S v1.6.0, corrected to this case's 29 PBEsol points, proposed the structures. From 23 unlike places it found 4 sites and traced 6 paths between sites, and 1 exchange with one surface atom, of which DFT followed the lowest if it came within about 0.6 eV of the hops. Every energy here is DFT's, but which sites a saddle joins, and the stability of each point in other directions, rest on that corrected potential.", "left_out": "The energies have no zero-point or thermal part, and no spin–orbit coupling. The cell is neutral, and the surface has no defects but those named."}, "known_errors": ["Against 5 measured barriers along steps, r²SCAN+rVV10's median error is 35% (0.27 eV), and against 10 measured Ehrlich–Schwoebel barriers it is 0.15 eV (120% of their mean size), with 0.68 eV the worst. PBEsol's are 39% and 136%, and RPBE's 30% and 98%. Always guessing the median measured value would err by 18% and 0.05 eV (44%), so both miss our marks. It was noticed afterwards that one measured descent probably counts from a trap at the step's brink. Counted so, r²SCAN+rVV10's median error falls to 0.10 eV (85%), which still misses. Real steps have kinks, at which descent can be easier. On flat faces, mostly of metals, r²SCAN+rVV10's barriers have a median error of 26% against 87 measurements, which misses our mark of 20%.", "Against 26 measured adsorption energies of metal atoms, nearly all on metals, r²SCAN+rVV10's median error is 26% (0.53 eV; always guessing the measured median gives 15%), and it binds too strongly in 21. That misses our mark of 10%.", "A harder search from other starts, begun on another potential, was made for 7 random cases of this sort (1 slower one had not ended, and may do worse). It changed none of 27 barriers by over 0.03 eV, and 1 more had a value in only one of the searches. Rearranged structures are only met by chance, and it met one over 0.1 eV below the usual search's lowest in none of those cases.", "In 4 random cases at steps, one more layer with a finer k-mesh and more vacuum changed barriers by a mean of 0.02 eV (4% of their mean size) and at most 0.05 eV, and adsorption energies by a mean of 0.01 eV (1% or less of their mean size) and at most 0.01 eV. It changed one case's Ehrlich–Schwoebel barriers by more, from +0.09 to -0.06 eV by a hop, and from -0.07 to -0.16 by exchange. Wider terraces weren't tried. "], "meanings": "An adsorption energy is from the clean slab and the free atom, and is negative where the atom binds. The terrace's hop runs along the step, between the first and second rows behind the edge's own. A barrier for descending counts from the lowest site at the brink, or from the terrace's if the brink has none. An Ehrlich–Schwoebel barrier is the descent's saddle less that of the terrace's hop. In an exchange the adatom takes the place of an atom of the edge, and pushes it out to the step's foot. Exchange on the terrace and along the foot isn't covered, though on some (100) faces it is the terrace's easier move.", "doubts": ["Some of these results are doubtful; see the notes after them."], "energies_eV": {"barrier for hopping on the terrace": {"PBEsol": 1.139, "r²SCAN+rVV10": 1.122, "RPBE": 1.062}, "barrier for hopping along the step's foot": {"PBEsol": 0.84, "r²SCAN+rVV10": 0.846, "RPBE": 0.785}, "barrier for descending by a hop": {"PBEsol": 1.836, "r²SCAN+rVV10": 1.816, "RPBE": 1.654}, "Ehrlich–Schwoebel barrier, by a hop": {"PBEsol": 1.004, "r²SCAN+rVV10": 1.05, "RPBE": 0.886}, "barrier for descending by exchange": {"PBEsol": 0.77, "r²SCAN+rVV10": 0.682, "RPBE": 0.608}, "Ehrlich–Schwoebel barrier, by exchange": {"PBEsol": -0.062, "r²SCAN+rVV10": -0.083, "RPBE": -0.16}, "energy at the step's foot, from the terrace": {"r²SCAN+rVV10": -0.409, "RPBE": -0.341}, "adsorption energy at the step's foot": {"PBEsol": -8.908, "r²SCAN+rVV10": -8.106, "RPBE": -7.451}}, "agreement_between_methods": ["The barrier for hopping along the step's foot spans 0.061 eV among these 3 methods, or 7% of their mean size.", "The adsorption energy at the step's foot spans 1.457 eV among these 3 methods, or 18% of their mean size.", "Of descent by a hop and descent by exchange, descent by exchange is lower in PBEsol, r²SCAN+rVV10 and RPBE.", "They agree on the sign of each energy that more than one of them gives."], "rates_per_second": {"about": "At 25, 100, 250 and 400 °C, for crossing one copy of that saddle from the site that its barrier counts from, by transition-state theory with no tunnelling or recrossing. Every method takes PBEsol's prefactors, which treat the adatom alone, on a held slab, as a quantum harmonic oscillator. The prefactors haven't been checked against measurements, and an error of 0.1 eV in a barrier changes a rate 49-fold at 25 °C and 5.6-fold at 400 °C.", "hopping on the terrace": {"prefactor": "2.4e12, 2.4e12, 2.4e12, 2.4e12 (from vibrations of 3.8, 3.9 and 6.6 THz at the site, and 5.4 and 7.5 THz across the saddle)", "PBEsol": "1.3e-7, 9.9e-4, 2.6e1, 7.1e3", "r²SCAN+rVV10": "2.6e-7, 1.7e-3, 3.7e1, 9.6e3", "RPBE": "2.7e-6, 1.1e-2, 1.4e2, 2.7e4", "fastest_over_slowest": "20, 11, 5.5, 3.8"}, "hopping along the step's foot": {"prefactor": "5.1e12, 5.1e12, 5.1e12, 5.0e12 (from vibrations of 3.6, 3.8 and 6.4 THz at the site, and 2.5 and 6.9 THz across the saddle)", "PBEsol": "3.2e-2, 2.3e1, 4.1e4, 2.6e6", "r²SCAN+rVV10": "2.6e-2, 1.9e1, 3.6e4, 2.3e6", "RPBE": "2.7e-1, 1.3e2, 1.4e5, 6.7e6", "fastest_over_slowest": "11, 6.7, 3.9, 2.9"}, "descending by a hop": {"prefactor": "2.1e12, 2.1e12, 2.1e12, 2.1e12 (from vibrations of 3.6, 3.8 and 6.6 THz at the site, and 5.5 and 7.4 THz across the saddle)", "PBEsol": "2.0e-19, 3.4e-13, 4.4e-6, 3.9e-2", "r²SCAN+rVV10": "4.3e-19, 6.3e-13, 6.9e-6, 5.4e-2", "RPBE": "2.3e-16, 9.8e-11, 2.5e-4, 8.9e-1", "fastest_over_slowest": "1.2e3, 2.9e2, 57, 23"}, "descending by exchange": {"prefactor": "2.4e12, 2.4e12, 2.4e12, 2.4e12 (assumed to be that for hopping on the terrace, so these rates may be tenfold off or more)", "PBEsol": "2.3e-1, 9.5e1, 9.2e4, 4.1e6", "r²SCAN+rVV10": "7.1e0, 1.5e3, 6.5e5, 1.9e7", "RPBE": "1.3e2, 1.5e4, 3.3e6, 6.7e7", "fastest_over_slowest": "5.5e2, 1.5e2, 36, 16"}}, "sites_and_saddles_in_PBEsol": {"terrace site": {"nearest_neighbours_A": "2 Rh at 2.40, 2 Rh at 2.42", "distance_beyond_the_edge's_row_A": -3.93, "height_over_the_edge's_row_A": 1.6, "most_displaced_atom_of_the_slab": "Rh, by 0.12 Å", "adatom's_Bader_charge_e": 1.05, "adatom's_Hirshfeld_moment_muB": 0.0, "change_in_the_work_function_eV": -0.64, "atoms_around_the_adatom_A": "Nb 0.00 0.00 0.00; Rh -1.37 1.55 -1.22; Rh 1.37 1.55 -1.22; Rh 1.36 -1.16 -1.63; Rh -1.36 -1.16 -1.63; Rh 0.00 0.46 -3.30"}, "saddle on the terrace": {"energy_over_the_terrace_site_eV": 1.139, "nearest_neighbours_A": "2 Rh at 2.21", "distance_beyond_the_edge's_row_A": -3.95, "height_over_the_edge's_row_A": 1.74, "most_displaced_atom_of_the_slab": "Rh, by 0.17 Å", "adatom's_Bader_charge_e": 0.97, "adatom's_Hirshfeld_moment_muB": 0.0, "change_in_the_work_function_eV": -0.65, "adatom's_rough_share_of_the_motion_along_the_path": 0.94, "atoms_around_the_adatom_A": "Nb 0.00 0.00 0.00; Rh 0.00 1.71 -1.40; Rh 0.00 -1.22 -1.84; Rh 2.66 -1.07 -1.81; Rh -2.66 -1.07 -1.81; Rh 2.67 1.56 -1.43; Rh -2.67 1.57 -1.43; Rh 1.34 0.50 -3.44; Rh -1.34 0.50 -3.44"}, "site at the brink": {"energy_over_the_terrace_site_eV": 0.307, "nearest_neighbours_A": "2 Rh at 2.39, 2 Rh at 2.45", "distance_beyond_the_edge's_row_A": -1.32, "height_over_the_edge's_row_A": 1.61, "most_displaced_atom_of_the_slab": "Rh, by 0.12 Å", "adatom's_Bader_charge_e": 1.03, "adatom's_Hirshfeld_moment_muB": 0.0, "change_in_the_work_function_eV": -0.69, "atoms_around_the_adatom_A": "Nb 0.00 0.00 0.00; Rh 1.36 -1.09 -1.63; Rh -1.36 -1.09 -1.63; Rh -1.36 1.56 -1.32; Rh 1.36 1.56 -1.32; Rh 0.00 0.52 -3.33"}, "saddle of the descent by a hop": {"energy_over_the_terrace_site_eV": 2.142, "nearest_neighbours_A": "2 Rh at 2.19", "distance_beyond_the_edge's_row_A": 0.63, "height_over_the_edge's_row_A": 1.58, "most_displaced_atom_of_the_slab": "Rh, by 0.17 Å", "adatom's_Bader_charge_e": 0.91, "adatom's_Hirshfeld_moment_muB": 0.0, "change_in_the_work_function_eV": -0.81, "adatom's_rough_share_of_the_motion_along_the_path": 0.93, "atoms_around_the_adatom_A": "Nb 0.00 0.00 0.00; Rh 1.48 -0.37 -1.57; Rh -1.48 -0.37 -1.57; Rh 0.00 1.30 -3.08; Rh 1.34 -2.98 -2.00; Rh -1.34 -2.98 -2.00; Rh 0.00 -1.40 -3.59"}, "saddle of the descent by exchange": {"energy_over_the_terrace_site_eV": 1.077, "nearest_neighbours_A": "1 Rh at 2.27, 1 Rh at 2.32, 1 Rh at 2.40, 1 Rh at 2.65", "distance_beyond_the_edge's_row_A": -0.96, "height_over_the_edge's_row_A": 1.12, "most_displaced_atom_of_the_slab": "Rh, by 0.96 Å, with its neighbours 1 Nb at 2.27 Å", "adatom's_Bader_charge_e": 1.09, "adatom's_Hirshfeld_moment_muB": 0.0, "change_in_the_work_function_eV": -0.45, "adatom's_rough_share_of_the_motion_along_the_path": 0.35, "atoms_around_the_adatom_A": "Nb 0.00 0.00 0.00; Rh -1.09 1.93 -0.47; Rh -1.01 -1.64 -1.28; Rh 1.88 1.19 -0.90; Rh 1.78 -1.51 -1.25; Rh 0.40 0.11 -2.84; Rh -2.24 0.11 -2.87; Rh 0.43 2.78 -2.44; Rh -3.56 1.15 -0.93; Rh -3.61 -1.48 -1.32"}, "site at the step's foot": {"nearest_neighbours_A": "2 Rh at 2.45, 2 Rh at 2.46, 1 Rh at 2.71", "distance_beyond_the_edge's_row_A": 2.73, "height_over_the_edge's_row_A": -0.14, "most_displaced_atom_of_the_slab": "Rh, by 0.10 Å", "adatom's_Bader_charge_e": 1.14, "adatom's_Hirshfeld_moment_muB": 0.0, "change_in_the_work_function_eV": -0.37, "atoms_around_the_adatom_A": "Nb 0.00 0.00 0.00; Rh -1.37 -1.07 -1.72; Rh 1.37 -1.07 -1.72; Rh -1.36 1.56 -1.34; Rh 1.36 1.56 -1.34; Rh 0.00 -2.70 -0.23; Rh 0.00 0.53 -3.44; Rh -2.69 -2.74 -0.25; Rh 2.69 -2.74 -0.25"}, "saddle along the step's foot": {"energy_over_the_terrace_site_eV": 0.398, "nearest_neighbours_A": "1 Rh at 2.29, 1 Rh at 2.49, 1 Rh at 2.50, 1 Rh at 2.63", "distance_beyond_the_edge's_row_A": 2.18, "height_over_the_edge's_row_A": 0.21, "most_displaced_atom_of_the_slab": "Rh, by 0.22 Å", "adatom's_Bader_charge_e": 1.09, "adatom's_Hirshfeld_moment_muB": 0.0, "change_in_the_work_function_eV": -0.34, "adatom's_rough_share_of_the_motion_along_the_path": 0.89, "atoms_around_the_adatom_A": "Nb 0.00 0.00 0.00; Rh -0.02 -0.48 -2.24; Rh 1.35 -2.04 -0.46; Rh -1.37 -2.04 -0.46; Rh -0.02 2.09 -1.59; Rh 2.67 -0.44 -2.01; Rh -2.70 -0.44 -2.01; Rh 2.66 2.15 -1.69; Rh -2.69 2.15 -1.69; Rh -0.02 -3.15 -2.50; Rh 1.34 1.13 -3.73; Rh -1.37 1.14 -3.73"}}, "clean_surface": {"work_function_eV": {"PBEsol": 5.1, "r²SCAN+rVV10": 5.05, "RPBE": 4.79}, "largest_Hirshfeld_moment_of_an_atom_muB": {"PBEsol": 0.0, "r²SCAN+rVV10": 0.63, "RPBE": 0.0}}, "free_atom": {"moment_muB": {"PBEsol": 5.0, "r²SCAN+rVV10": 5.0, "RPBE": 5.0}, "has_fractional_occupations_in": ["PBEsol"]}, "notes_on_the_results": {"doubts": ["For the terrace site, saddle on the terrace, site at the brink, saddle of the descent by a hop, saddle of the descent by exchange, site at the step's foot, saddle along the step's foot and clean slab, the program warned in r²SCAN+rVV10 that it couldn't confirm the electronic state as the lowest.", "The clean slab is magnetic in r²SCAN+rVV10 (up to 0.63 μB on an atom), but not in PBEsol and RPBE. That magnetism may be an error of the functional, which its values then carry."]}, "run_times": ["r²SCAN+rVV10 relaxation of a bulk metal in the DFT code (1 atoms): 9 s on 8 vCPUs (AMD EPYC).", "r²SCAN+rVV10 relaxation of a clean slab (80 atoms): 2,379 s on 16 vCPUs (AMD EPYC).", "PBEsol relaxation of a bulk metal in the DFT code (1 atoms): 8 s on 8 vCPUs (AMD EPYC).", "PBEsol relaxation of a clean slab, 2 runs (80 atoms): 96 to 329 s each on 16 vCPUs (AMD EPYC).", "search for sites and paths on the learned potential PET-MAD-S v1.6.0 (81 atoms): 289 s on 8 vCPUs (Intel Xeon).", "PBEsol single points that steer the search in the DFT code, 4 runs (81 atoms): 15 to 20 s each on one H100.", "search for sites and paths on the learned potential PET-MAD-S v1.6.0, corrected to the DFT points so far, 2 runs (81 atoms): 343 to 399 s each on 8 vCPUs (Intel Xeon).", "PBEsol points that settle a minimum, and its search for lower states, in the DFT code, 3 runs (81 atoms): 37 to 39 s each on one H100.", "PBEsol points that settle a saddle, and its search for lower states, in the DFT code, 4 runs (81 atoms): 39 to 64 s each on one H100.", "PBEsol single point of a clean slab, with the search for lower states, in the DFT code (80 atoms): 294 s on 16 vCPUs (AMD EPYC).", "PBEsol states of a free atom in the DFT code (1 atoms): 28 s on 8 vCPUs (AMD EPYC).", "PBEsol single points for the adatom's vibrations in the DFT code, 6 runs (81 atoms): 19 to 24 s each on one H100.", "r²SCAN+rVV10 single point of a clean slab, with the search for lower states, in the DFT code (80 atoms): 3,438 s on 16 vCPUs (AMD EPYC).", "r²SCAN+rVV10 states of a free atom in the DFT code (1 atoms): 89 s on 8 vCPUs (AMD EPYC).", "r²SCAN+rVV10 points that settle a minimum, and its search for lower states, in the DFT code, 3 runs (81 atoms): 112 to 200 s each on one H100.", "r²SCAN+rVV10 points that settle a saddle, and its search for lower states, in the DFT code, 4 runs (81 atoms): 112 to 195 s each on one H100.", "RPBE relaxation of a bulk metal in the DFT code (1 atoms): 8 s on 8 vCPUs (AMD EPYC).", "RPBE relaxation of a clean slab, 2 runs (80 atoms): 199 to 441 s each on 16 vCPUs (AMD EPYC).", "RPBE single point of a clean slab, with the search for lower states, in the DFT code (80 atoms): 369 s on 16 vCPUs (AMD EPYC).", "RPBE states of a free atom in the DFT code (1 atoms): 17 s on 8 vCPUs (AMD EPYC).", "RPBE points that settle a minimum, and its search for lower states, in the DFT code, 3 runs (81 atoms): 34 to 56 s each on one H100.", "RPBE points that settle a saddle, and its search for lower states, in the DFT code, 4 runs (81 atoms): 36 to 100 s each on one H100."]}